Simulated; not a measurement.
{"formula": "SrLa2Au2", "space_group": "P4/mbm", "property": "orbital make-up of the electronic states", "method": {"name": "r²SCAN, with Löwdin's projections of the states", "program": "our DFT code", "known_error": "In our tests on 61 crystals, our DFT code and VASP agreed within 0.05 eV on a centre and 1 point on a share nine times in ten, but another choice of orbitals often changes a share by 10 to 60% of itself, and typically moves a centre by 0.1 eV, or by 0.3 for an early metal's d and 0.7 for a metal's p."}, "notes": ["Our DFT code projects the states on free atoms' orbitals, made orthogonal by Löwdin's method, and our own script averages over energy, so counts and shares are approximate.", "A shell's centre is the mean energy of the middle 80% of its filled states, over all its element's atoms, and its marks are the means around their 10% and 90% points. Its count includes its share of the bonds, so a formally empty shell has one too.", "Energies are from the Fermi level, and states are counted down to −12 eV, or −17 for La 5d. A shell may have gaps between its marks, so its centre is a mean and needn't be a level. Weight in a distant band can pull a mark far out, and the centre too.", "Densities of states are of both spins, and are converged to about 5%, except beside narrow peaks and in dips. Those at the Fermi level are averaged over about 0.1 eV, so beside a steep edge they take in its tail.", "The rest of the states lies in shells that aren't named, such as most elements' outer s, or in no orbital, as between the atoms. Most metals' empty p shells aren't projected on, so their neighbours' counts and shares take in part of that weight.", "The empty d shell of Sr is projected on for the shares, and not for the counts.", "The d shells of Sr and La are wide enough to take in part of the neighbours' states, so their weight in the filled states and at the Fermi level can be too high.", "The f shell of La is empty in the free atom, so its count is mixed in from other states, and its weight in the filled states and at the Fermi level depends much on the projection.", "These states are calculated without spin–orbit coupling, which would split Au 5d."], "values": {"filled_shells": {"La 5d": {"electrons_per_atom": 2.4, "centre_eV": -1.79, "lower_mark_eV": -5.1, "upper_mark_eV": -0.1}, "La 4f": {"electrons_per_atom": 0.1, "centre_eV": -1.86, "lower_mark_eV": -5.0, "upper_mark_eV": -0.1}, "Au 5d": {"electrons_per_atom": 9.6, "centre_eV": -4.87, "lower_mark_eV": -5.3, "upper_mark_eV": -4.4}}, "states_at_the_fermi_level_per_eV_per_atom": 1.21, "mean_states_per_eV_per_atom_in_ranges_from_the_fermi_level": {"−1.5 to 0 eV": 0.69, "−0.3 to 0 eV": 1.07, "0 to 0.3 eV": 0.95, "0 to 1.5 eV": 1.4}, "shares_at_the_fermi_level_percent": {"La 5d": 57, "Sr 4d": 19, "La 4f": 6, "Au 5d": 2, "the rest": 16}, "states_at_the_fermi_level_per_eV_per_atom_of_its_element": {"Sr 4d": 1.14, "La 5d": 1.72, "La 4f": 0.18, "Au 5d": 0.069}}, "structure": {"cell": {"a": 8.627, "c": 4.051}, "sites": [["Sr", "2a", 0, 0, 0], ["La", "4h", 0.1569, 0.6569, 0.5], ["Au", "4g", 0.3677, 0.8677, 0]], "relaxed_in": "r²SCAN", "starting_structure": "a calculated one from the Alexandria database"}, "ground_state": {"method": "r²SCAN", "program": "our DFT code", "energy_above_hull_meV_per_atom": 56, "magnetic_order": "none"}, "notes_on_the_results": {"notes": ["Within 1.5 eV of the Fermi level the density of states, per eV and atom and averaged over about 0.1 eV, is highest (2.18) at +1.30 eV. Within 1.5 eV of the Fermi level it is lowest (0.28) at −0.95 eV."]}, "run_times": {"this_property": ["Our DFT code, r²SCAN single point with density of states, 2 runs (10 atoms, 144 k-points, 1,024-point k-mesh for the density of states): 27 to 30 s each on 16 vCPUs (AMD EPYC).", "Of these, the runs added for the analysis of the shells (methods run: r²SCAN) used 7.2 vCPU-minutes.", "Of these, the runs added for the analysis of the Fermi level (methods run: r²SCAN) used 8.0 vCPU-minutes.", "A calculation may also rest on runs that weren't added for it."]}}